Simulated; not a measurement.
{"formula": "BaHfN2", "space_group": "I-42d", "property": "band gap under pressure", "method": {"name": "r²SCAN, from cells of slightly less and more volume with the shape and atoms relaxed, at 0 K", "program": "dft", "known_error": "In our tests of r²SCAN on nine mostly stiff crystals without moments, the gap's dE/d ln V was on average 1.0 eV from the measured one and its dE/dP 7 meV per GPa, though a soft crystal's error per GPa can be many times that."}, "notes": ["The slopes leave out spin–orbit coupling, which can change them.", "The remaining notes are on the crystal's structure and ground state.", "The gap in r²SCAN is typically 20 to 30% too narrow, by our tests."], "caution": "Some of these results are doubtful; see the notes after them.", "values": {"gap_slope_with_pressure_meV_per_GPa": null, "gap_slope_with_log_volume_eV": null, "least_direct_gap_slope_with_log_volume_eV": -4.8, "hydrostatic_bulk_modulus_GPa": 82.3}, "structure": {"cell": {"a": 5.957, "c": 8.632}, "sites": [["Ba", "4a", 0, 0, 0], ["Hf", "4b", 0, 0, 0.5], ["N", "8d", 0.3466, 0.25, 0.125]], "relaxed_in": "r²SCAN", "starting_structure": "a calculated one from the Alexandria database"}, "ground_state": {"method": "r²SCAN", "program": "dft", "energy_above_hull_meV_per_atom": 68, "band_gap_eV": 2.66, "band_gap_with_spin_orbit_eV": 2.59, "magnetic_order": "none"}, "notes_on_the_results": {"notes": ["With 2% less and more volume (steps of 0.02 in ln V), and the shape and atoms relaxed, the pressure changes by +1.69 and −1.60 GPa, which is a bulk modulus of 82.3 GPa. Each 1% of volume changes a by 0.07% and c by 0.85%.", "The r²SCAN gap changes by +24 meV when squeezed and by −88 meV when stretched. Those make no single slope, as the bottom of the conduction bands moves to another k-point when stretched. The squeezed side alone gives a dE/d ln V of −1.20 eV and the stretched side −4.41, and neither counts as a result.", "The least direct gap changes by +92 meV when squeezed and by −100 meV when stretched, so its dE/d ln V is −4.80 eV and its dE/dP is 58.4 meV per GPa.", "The remaining notes are on the crystal's structure and ground state.", "The crystal lies 68 meV per atom above another structure of this formula, one from the Materials Project in space group P4/nmm."]}, "run_times": {"this_property": ["r²SCAN relaxation in a fixed cell, 5 runs (8 atoms, 245 k-points): from 9 s (1 step) to 19 s (3 steps) on 4 vCPUs (Intel Xeon), summing to 69 s.", "r²SCAN single point with band energies, 3 runs (8 atoms, 75 k-points): from 11 s (bands at 39 k-points) to 12 s (bands at 38 k-points) on 4 vCPUs (Intel Xeon), summing to 34 s.", "Together these used 6.9 vCPU-minutes."]}}